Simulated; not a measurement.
{"formula": "KCuZrSe3", "space_group": "Cmcm", "property": "Seebeck coefficient against doping and temperature", "of": {"carriers": "electrons"}, "method": {"name": "Boltzmann equation at a constant relaxation time, on HSE06's bands with spin–orbit coupling, as our own script fitted them to its levels and r²SCAN's", "program": "The DFT code and BoltzTraP2 26.3.1", "known_error": "In our tests on 16 doped crystals with gaps under 1 eV in r²SCAN, it missed 66 measured coefficients by 20 μV/K in the median, and nine in ten by under 70. Our checks add no k-points between the lines that a note describes, so a value can occasionally be off by several times what they show, above all where many bands cross near an edge, as in a supercell."}, "notes": ["Each mass is that of one parabolic band with as many electrons and the same conductivity or Seebeck coefficient. Those are of the electrons alone, and count the undoped crystal's own among them.", "While one sign of carrier conducts, the coefficient depends on how the relaxation time changes with energy, and not on its length. The second set of values has scattering in proportion to the density of states, which in doped crystals missed measurements by more, nearly always falling short, and sometimes had the wrong sign.", "The highest power factor is sought among the dopings of 10¹⁷ to 10²¹ per cm³ that give the coefficient the carriers' own sign, and leave the Fermi level within 0.5 eV of the gap.", "Doping only moves the Fermi level in the static crystal's bands, which is crude at 10²¹ per cm³. Phonon drag and polarons are left out, and whether the crystal can be so doped or so heated isn't calculated.", "The remaining notes are on the crystal's structure and ground state.", "r²SCAN puts Cu's and Ag's filled d levels too high, so such a compound's gap is typically 0.6 to 1.1 eV too narrow, and can close."], "caution": "Some of these results are doubtful; see the notes after them.", "values": {"net_doping_per_cm3": [1e+18, 1e+19, 1e+20, 1e+21], "seebeck_coefficient_microvolt_per_K": {"300 K": [-600, -402, -212, -55], "600 K": [-675, -477, -280, -87], "900 K": [-484, -506, -311, -112]}, "seebeck_coefficient_with_scattering_by_density_of_states_microvolt_per_K": {"300 K": [-545, -349, -171, -75], "600 K": [-655, -459, -267, -100], "900 K": [-131, -492, -307, -112]}, "seebeck_coefficient_by_axis_microvolt_per_K": {"a": {"300 K": [-604, -407, -216, -56], "600 K": [-678, -480, -283, -87], "900 K": [-542, -508, -311, -109]}, "b": {"300 K": [-510, -312, -118, null], "600 K": [null, null, null, null], "900 K": [null, null, null, null]}, "c": {"300 K": [-557, -359, -165, null], "600 K": [-621, -426, -229, null], "900 K": [312, -477, -326, -224]}}, "conductivity_over_relaxation_time_1e18_per_ohm_m_s": {"300 K": [0.043, 0.43, 4.2, 38], "600 K": [0.04, 0.4, 4.0, 36], "900 K": [0.05, 0.38, 3.7, 34]}, "conductivity_over_relaxation_time_by_axis_1e18_per_ohm_m_s": {"a": {"300 K": [0.12, 1.2, 12, 110], "600 K": [0.12, 1.1, 11, 110], "900 K": [0.14, 1.1, 11, 100]}, "b": {"300 K": [0.0037, 0.035, 0.26, null], "600 K": [null, null, null, null], "900 K": [null, null, null, null]}, "c": {"300 K": [0.0056, 0.055, 0.49, null], "600 K": [0.0034, 0.034, 0.31, null], "900 K": [0.01, 0.029, 0.27, 2.3]}}, "undoped_seebeck_coefficient_microvolt_per_K": {"600 K": 133, "900 K": 66}, "undoped_seebeck_coefficient_with_scattering_by_density_of_states_microvolt_per_K": {"600 K": 647, "900 K": 404}, "undoped_seebeck_coefficient_by_axis_microvolt_per_K": {"a": {"600 K": -37, "900 K": -69}, "b": {"600 K": null, "900 K": null}, "c": {"600 K": 832, "900 K": 608}}, "undoped_conductivity_over_relaxation_time_1e18_per_ohm_m_s": {"600 K": 0.00095, "900 K": 0.036}, "undoped_conductivity_over_relaxation_time_by_axis_1e18_per_ohm_m_s": {"a": {"600 K": 0.0022, "900 K": 0.086}, "b": {"600 K": null, "900 K": null}, "c": {"600 K": 0.00055, "900 K": 0.021}}, "undoped_carriers_of_each_sign_per_cm3": {"600 K": 9500000000000000.0, "900 K": 4e+17}, "fermi_level_above_the_conduction_band_bottom_eV": {"300 K": [-0.11, -0.05, 0.02, 0.15], "600 K": [-0.28, -0.16, -0.04, 0.15], "900 K": [-0.46, -0.29, -0.1, 0.14]}, "conductivity_mass_in_electron_masses": {"300 K": [0.65, 0.65, 0.67, 0.74], "600 K": [0.7, 0.71, 0.71, 0.78], "900 K": [0.75, 0.75, 0.76, 0.82]}, "seebeck_mass_in_electron_masses": {"300 K": [2.3, 2.3, 2.3, 1.8], "600 K": [2.0, 2.0, 2.0, 1.5], "900 K": [1.8, 1.8, 1.7, 1.4]}, "highest_power_factor_over_relaxation_time_1e10_W_per_m_K2_s": {"300 K": 22, "600 K": 42, "900 K": 54}, "doping_at_that_power_factor_per_cm3": {"300 K": 3e+20, "600 K": 4e+20, "900 K": 4e+20}, "seebeck_coefficient_at_that_power_factor_microvolt_per_K": {"300 K": -144, "600 K": -171, "900 K": -182}, "gap_of_these_bands_eV": 0.96}, "structure": {"cell": {"a": 3.898, "b": 14.682, "c": 10.206}, "sites": [["K", "4c", 0, 0.2519, 0.25], ["Cu", "4c", 0, 0.5328, 0.25], ["Zr", "4a", 0, 0, 0], ["Se", "4c", 0, 0.9328, 0.25], ["Se", "8f", 0, 0.3765, 0.5541]], "relaxed_in": "r²SCAN", "starting_structure": "a calculated one from the Materials Project"}, "ground_state": {"method": "r²SCAN", "program": "dft", "energy_above_hull_meV_per_atom": 0, "magnetic_order": "none"}, "notes_on_the_results": {"notes": ["The bands are r²SCAN's, corrected by a fit to HSE06's own levels at 39 k-points. Near the edges the fit misses a point that is left out of it by about 2 meV, on average.", "The bands have a gap of 0.96 eV, against a gap of 0.48 eV in r²SCAN with spin–orbit coupling. HSE06 was made self-consistent on a thin k-mesh, which can widen a narrow gap by about 0.05 eV.", "Within 0.3 eV of their bottom, the conduction bands have minima at the zone-boundary point k = (0, 1, 0) (one valley) and at Γ (one valley). Here k is in the reciprocal axes of the conventional cell. Valleys with a barrier of under 15 meV between them count as one. Where two bands cross, the interpolation can make the crossing look like a valley.", "The sums count the calculated bands' states within 1.2 eV of the band edges, with BoltzTraP2's limit on the Fermi function's argument (fd._FD_XMAX) set to 60. For the second set, our script finds the mean squared velocity at each energy in bins of 0.005 meV, on up to eight randomly shifted k-meshes.", "BoltzTraP2 interpolated the bands from 533 k-points that symmetry leaves distinct, and misses further points near the edges by about 1 meV. The crystal's lattice planes lie up to 10.2 Å apart, so each k-point near a band edge was put on a line of 12 across the zone, at right angles to those planes. As a check, the sums were repeated with lines of half as many, and with a Fourier series that is smoother from one line to the next, each time with other random shifts. That changes the given tables of Seebeck coefficients and conductivities by 3% or less, with a coefficient's size taken as at least 86 μV/K and at most 500. Any that it changes by over 5%, or doesn't give, is null, as is an axis's coefficient wherever its conductivity is. So is any mass or power factor that rests on one, or itself changes by over 10%, or whose best doping isn't settled. The values along an axis are null wherever it conducts under 2% as well as the best, since the fit's errors of a few meV can exceed the bands' own dispersion along it.", "The undoped crystal's own electrons and holes change the coefficient by 10 μV/K or more up to 10¹⁸ per cm³ at 900 K, and the second set's often at heavier doping and lower temperature too. Those values hang on the gap, and on giving electrons and holes the same relaxation time.", "The undoped values hang on the gap, and the coefficient above all on the assumption that electrons and holes have the same relaxation time. At 600 K they hold only for a perfect crystal, since a real one's defects can outnumber so few carriers. At 300 K so few carriers cross the gap that they aren't given.", "The values without an axis are for grains of all orientations side by side. It can conduct under 5% as well along b and along c as it does at best, so the coefficient there is of little use, and a few carriers of the other sign can set it."]}, "run_times": {"this_property": ["r²SCAN+SOC single point with band energies, 7 runs (12 atoms, 81 k-points): from 16 s (bands at 9 k-points) to 49 s (bands at 87 k-points) on 16 vCPUs (AMD EPYC), summing to 3.8 min.", "Gaussian-process model of a hybrid's correction to the bands, 3 runs: 1 to 2 s each on 4 vCPUs (AMD EPYC), summing to 4 s.", "HSE06+SOC single point with band energies, 4 runs (12 atoms, 20 k-points, light settings): from 54 s (bands at 6 k-points) to 77 s (bands at 9 k-points) on 32 vCPUs (AMD EPYC), summing to 4.5 min.", "r²SCAN+SOC single point with band energies, 3 runs (12 atoms, 81 k-points): from 52 s (bands at 84 k-points) to 1.7 min (bands at 83 k-points) on 16 vCPUs (Intel Xeon), summing to 3.5 min.", "BoltzTraP2, band interpolation and Boltzmann transport, 3 runs (12 atoms, 8 bands): from 16 s (533 irreducible k-points) to 21 s (392 irreducible k-points) on 4 vCPUs (AMD EPYC), summing to 53 s.", "BoltzTraP2, band interpolation and search for valleys (12 atoms, 8 bands, 289 irreducible k-points): 11 s on 4 vCPUs (AMD EPYC).", "Together these used 4.4 vCPU-hours."]}}